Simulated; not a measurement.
{"formula": "WSe2", "space_group": "P6_3/mmc", "property": "point defect", "of": {"defect": "P on W's site"}, "method": {"name": "r²SCAN+rVV10 supercell at one k-point, searched from several starting structures in PBEsol, corrected for its size, and set against HSE06's band edges, with the energies of the states that are stable or nearly so from a larger supercell of 114 atoms", "program": "VASP 6.6.1, with our DFT code for the band edges and the permittivity, and pydefect 0.10.1 for the correction", "known_error": "This sort of defect wasn't checked systematically, but donors' levels deeper than 0.1 eV were 0.4 eV from measured ones on average, and anion vacancies' 0.6 eV; formation energies were 0.5 eV off for Schottky and Frenkel pairs, nearly all in halides, and a like calculation of neutral oxygen vacancies was 0.8 eV off; those tests had no larger supercell."}, "notes": ["Charges from +1 to −3 were calculated, in a supercell of 54 atoms whose images lie 9.9 Å apart. There, at one mean-value k-point, away from Γ, VASP relaxed 26 defect structures with PBEsol, and then, with r²SCAN+rVV10, the best at each charge that the defect held. A relaxation stops, often at its first step in the second functional, once it is predicted to gain under 4 meV more in the first or 8 meV in the second, and that gain is counted. One that runs out of steps may have up to 50 meV left. The size correction (after Kumagai and Oba) uses a static permittivity of 6.4 to 14.6 by axis.", "Only the nearest neighbours are listed, so longer bonds may be left out.", "The remaining notes are on the crystal's structure and ground state.", "The gap in r²SCAN+rVV10 is typically 20 to 30% too narrow, by our tests."], "caution": "Some of these results are doubtful; see the notes after them.", "values": {"host_band_gap_eV": 1.5, "stable_charges": [0, -1], "further_charges_may_be_stable": true, "transition_levels": [{"charges": "0/-1", "above_valence_band_eV": 0.51, "below_conduction_band_eV": 0.99}], "formation_energy_with_fermi_level_at_valence_band_top_eV": {"+1": 2.67, "0": 2.61, "-1": 3.13}, "formation_energy_with_fermi_level_in_mid_gap_eV": 2.38, "growth_for_these_energies": {"favours_the_defect": "most", "chemical_potentials_from_elements_at_0_K_eV": {"P": -0.16, "W": -1.83}, "in_equilibrium_with": ["solid P₂Se₇ (structure by analogy)", "solid P₂Se₃ (structure by analogy)"]}, "unpaired_electrons": {"0": 1, "-1": 0}, "capture_of_a_carrier": {"charge_before": 0, "captures": "electron", "zero_phonon_line_eV": 0.99, "relaxation_energy_eV": 0.04, "mean_phonon_energy_meV": null, "huang_rhys_factor": null, "classical_barrier_to_nonradiative_capture_eV": null, "emission_peak_if_radiative_eV": 0.95, "emission_width_at_300_K_eV": 0.11}}, "structure": {"cell": {"a": 3.3, "c": 13.149}, "sites": [["W", "2c", "1/3", "2/3", 0.25], ["Se", "4f", "1/3", "2/3", 0.6233]], "relaxed_in": "r²SCAN+rVV10", "starting_structure": "a measured one from the Crystallography Open Database"}, "ground_state": {"method": "r²SCAN+rVV10", "program": "our DFT code", "energy_above_hull_meV_per_atom": 0, "magnetic_order": "none"}, "notes_on_the_results": {"notes": ["Aligned by the mean electrostatic potential, HSE06's valence-band top lies 0.18 eV below r²SCAN+rVV10's, and its conduction-band bottom 0.20 eV above r²SCAN+rVV10's, whose gap is 1.12 eV with the supercell's settings. These values leave out spin–orbit coupling, which narrows the ground state's gap by 0.08 eV. Unless it is said below, a deep level stays put while those edges move, so its depth changes by that edge's shift.", "With r²SCAN+rVV10, VASP also relaxed the states that are stable or nearly so in a larger supercell, of 114 atoms whose images lie 14.4 Å apart, and corrected them likewise. That changed their energies by +0.24 eV at +1, +0.15 eV at 0, +0.01 eV at −1 and −0.08 eV at −2. The results include those changes, while the structures, the relaxation that follows a capture and any other state's energy are the first cell's. Counting from the valence-band top, the first cell alone gave (+1/0) at 0.03 eV; (0/−1) at 0.65 eV. Not all of that is settled. A still larger cell might move (0/−1) by up to as much again, either way.", "No positive state was found to be stable in the gap (though the crossing (+1/0) lies only 0.05 eV inside the valence band).", "At a charge of 0, with one unpaired electron and 74% of the atoms' spin on four W, it has 5 Se at 2.38 to 2.67 Å and 2 W at 2.71 Å, where W had 6 Se at 2.53 Å (of which 1 Se is now 3.53 Å away), and lies 0.8 Å off the site. At a charge of −1, it has 5 Se at 2.39 to 2.69 Å and 2 W at 2.70 Å, where W had 6 Se at 2.53 Å (of which 1 Se is now 3.52 Å away), and lies 0.8 Å off the site. At a charge of −2, with one unpaired electron and 65% of the atoms' spin on two W and one Se, it has 4 Se at 2.43 Å and 2 W at 2.76 Å, where W had 6 Se at 2.53 Å (of which 2 Se are now 2.99 to 3.17 Å away), and lies 0.7 Å off the site.", "At a charge of −3 it or the atoms near it can rearrange, but the best such structure that was found misses being stable by 0.34 eV where it comes nearest: it has 4 Se at 2.46 Å and 2 W at 2.73 to 2.77 Å, where W had 6 Se at 2.53 Å (of which 2 Se are now 3.07 to 3.10 Å away), and lies 0.7 Å off the site.", "At a charge of 0 the defect can capture an electron from the conduction-band bottom, which frees 0.99 eV. The atoms then move, by 1.3 amu^½ Å in mass-weighted distance, and give 0.04 eV to phonons, so the emission peaks at 0.95 eV. They relax too little within the cell for the phonons' energy to be told from noise, but by a classical estimate the band is 0.11 eV wide at half its height at 300 K. As it came, that energy is 22 meV, for a Huang–Rhys factor of 1.8, which is only for information. The two states' parabolas cross 5.7 eV up, which is the classical barrier to capture without light. Any error in HSE06's gap passes into these energies. With so little relaxation the barrier can't be told from noise either. In our tests in GaN, this method's emission peaks were 0.15 to 0.9 eV too low.", "At a charge of −2 the last electron lies on the host, is repelled by the defect, and is bound by less than the conduction-band bottom moves from r²SCAN to HSE06, so that charge isn't counted. Whether a charge more negative than −1 is stable isn't known, since that turns on an energy that this method can't give.", "These numbers aren't settled, and are only for information. With the Fermi level at the valence-band top, the formation energy came out at 4.61 eV at a charge of −2 and 6.45 eV at −3. Counted from the valence-band top, the runs put the level (−1/−2) at 1.48 eV.", "The functionals r²SCAN+rVV10, HSE06 and DD-RSH-CAM agree that this defect can turn negative (an acceptor level), and that it is stable at a charge of 0 and −1. A level counts here however deep it is, and needn't dope the crystal. Further charges may be stable in r²SCAN+rVV10. The one level that can be compared is (0/−1): r²SCAN+rVV10, HSE06 and DD-RSH-CAM put it 34%, 35% and 36% of the way up their gaps, and differ by 2% of the gap. These results aren't independent: each hybrid starts from r²SCAN+rVV10's structures and spins and tries no other charge, and r²SCAN+rVV10 takes HSE06's band edges.", "Across a series of dopants on W's site in this crystal, r²SCAN+rVV10, HSE06 and DD-RSH-CAM mostly agree on the trend of the levels that all three give as values. Among 15 dopants, 109 pairs of those levels have the same charges and lie at least 5% of the gap apart in some functional, and all three put 108 of these pairs in the same order. That leaves out any level that one of them doesn't settle, on which they may agree less. On whether a dopant can turn positive, negative, both or neither anywhere in the gap, they agree for 13 of the 15 whose stable charges all three give."]}, "run_times": {"this_property": ["Our DFT code, r²SCAN single point, 2 runs (6 atoms): 4 s (363 k-points) and 6 s (98 k-points) on 4 vCPUs.", "Our DFT code, r²SCAN single point with band energies, 3 runs (6 atoms): from 4 s (98 k-points, bands at 27 k-points) to 15 s (243 k-points, bands at 4 k-points) on 4 vCPUs, summing to 28 s.", "Our DFT code, HSE06 single point with band energies (6 atoms, 128 k-points, bands at 3 k-points): 21 s on 16 vCPUs (AMD EPYC).", "Our DFT code, r²SCAN DFPT Γ-point phonons, permittivity and Born charges with their ground state (6 atoms, 128 k-points, further k-points of its own for the field's response): 44 s on 4 vCPUs (AMD EPYC 9R45).", "pydefect, finite-size charge corrections, 34 runs: 1 to 3 s each on 4 vCPUs (AMD EPYC), summing to 82 s.", "Its runs, timed or not, include those on the perfect crystal, and any on an element, but not those behind its hull of competing phases."]}}